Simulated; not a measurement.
{"formula": "YZnInS3", "space_group": "Cmcm", "property": "effective masses", "method": {"name": "r²SCAN without spin–orbit coupling or phonons, as the bare bands' conductivity masses, averaged over each edge's carriers at 300 K", "program": "The DFT code and BoltzTraP2 26.3.1", "known_error": "In our tests against HSE06 with spin–orbit coupling, r²SCAN's mean masses were 8% off for the electrons of 12 semiconductors and 13% off for the holes of nine, which were mostly too light."}, "notes": ["A carrier's mass is the harmonic mean over directions.", "The distance to the next band is the least at one k-point, among the states within 0.1 eV of the edge.", "Spin–orbit coupling on its heavy atoms can change the masses markedly.", "Coordinates of k are in the reciprocal axes of the conventional cell.", "The remaining notes are on the crystal's structure and ground state.", "The gap in r²SCAN is typically 20 to 30% too narrow, by our tests."], "structure": {"cell": {"a": 3.947, "b": 14.125, "c": 10.552}, "sites": [["Y", "4a", 0, 0, 0], ["Zn", "4c", 0, 0.4625, 0.25], ["In", "4c", 0, 0.7491, 0.25], ["S", "4c", 0, 0.0611, 0.25], ["S", "8f", 0, 0.3751, 0.0658]], "relaxed_in": "r²SCAN", "starting_structure": "a calculated one from the Open Quantum Materials Database"}, "values": {"electron_mass_mₑ": 0.79, "electron_masses_by_direction_mₑ": {"along a": 0.57, "along b": 0.9, "along c": 1.1}, "electron_density_of_states_mass_mₑ": 2.3, "effective_density_of_conduction_states_at_300_K_per_cm3": 8.6e+19, "conduction_bottom_at": "zone-boundary point k = (0.5, 0.5, 0.5)", "distance_to_the_next_conduction_band_eV": 0.0, "hole_mass_mₑ": 0.71, "hole_masses_by_direction_mₑ": {"along c": 0.53, "along a": 0.81, "along b": 0.89}, "hole_density_of_states_mass_mₑ": 0.72, "effective_density_of_valence_states_at_300_K_per_cm3": 1.5e+19, "valence_top_at": "zone-boundary point k = (0, 1, 0)", "distance_to_the_next_valence_band_eV": 0.83}, "ground_state": {"method": "r²SCAN", "program": "dft", "energy_above_hull_meV_per_atom": 96, "magnetic_order": "none"}, "run_times": {"this_property": ["r²SCAN single point with band energies, 2 runs (12 atoms, 48 k-points): 10 s (bands at 48 k-points) and 14 s (bands at 1 k-point) on 4 vCPUs (AMD EPYC).", "r²SCAN single point with band energies, 5 runs (12 atoms, 48 k-points): from 10 s (bands at 236 k-points) to 18 s (bands at 320 k-points) on 16 vCPUs (AMD EPYC), summing to 68 s.", "BoltzTraP2, band interpolation and Boltzmann transport (12 atoms, 6 bands, 762 irreducible k-points): 16 s on 4 vCPUs (Intel Xeon).", "Together these used 21 vCPU-minutes."]}}